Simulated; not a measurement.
{"formula": "TlAc2CoO6", "space_group": "P4mm", "property": "band gap", "method": {"name": "HSE06, without phonons or spin–orbit coupling, but for the values that name the coupling", "program": "dft", "known_error": "In our tests on 44 magnetic insulators of 3d metals, HSE06 missed the measured gap, mostly an edge of absorption, by 0.7 eV on average, and was usually too wide."}, "notes": ["Whether the gap is direct is judged in the zone of the magnetic cell, which is twice as large as the crystal's primitive cell and folds its bands.", "Excitations within a partly filled d shell can absorb light far below this gap.", "That is with the moments along c, and is only an estimate, since a magnet's band edges may be other states in the two methods.", "The remaining notes are on the crystal's structure and ground state.", "r²SCAN+U can choose the wrong magnetic order, or give one to a crystal that really has none."], "values": {"band_gap_eV": 2.51, "gap_type": "indirect", "least_direct_gap_eV": 2.55, "band_gap_with_spin_orbit_eV": 2.51, "sizes_of_the_largest_moments_within_atomic_spheres_μB": {"Co": 2.88, "O": 0.31}}, "structure": {"cell": {"a": 5.626, "c": 4.879}, "sites": [["Tl", "1a", 0, 0, 0], ["Co", "1b", 0.5, 0.5, -0.0004], ["Ac", "2c", 0.5, 0, 0.4486], ["O", "1a", 0, 0, 0.5624], ["O", "1b", 0.5, 0.5, 0.633], ["O", "4d", 0.2647, 0.2647, 0.1392]], "relaxed_in": "r²SCAN+U (U = 2.3 eV on Co)", "starting_structure": "a calculated one from the Alexandria database"}, "ground_state": {"method": "r²SCAN+U", "program": "dft", "energy_above_hull_meV_per_atom": 126, "band_gap_eV": 1.58, "band_gap_with_spin_orbit_eV": 1.58, "magnetic_order": "antiferromagnetic", "kind_of_order_is_decided_in_this_method": false}, "notes_on_the_results": {"notes": ["Spin–orbit coupling doesn't change the gap in r²SCAN+U on this structure, and so is taken not to change HSE06's."]}, "run_times": {"this_property": ["HSE06 single point (20 atoms, 16 k-points, spin-polarised): 49 s on 16 vCPUs (Intel Xeon)."]}}